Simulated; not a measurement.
{"formula": "In2SnO5", "space_group": "Cmcm", "property": "band gap under pressure", "method": {"name": "r²SCAN, from cells of slightly less and more volume with the shape and atoms relaxed, at 0 K", "program": "dft", "known_error": "In our tests of r²SCAN on nine mostly stiff crystals without moments, the gap's dE/d ln V was on average 1.0 eV from the measured one and its dE/dP 7 meV per GPa, though a soft crystal's error per GPa can be many times that."}, "notes": ["The slopes leave out spin–orbit coupling, which can change them.", "The remaining notes are on the crystal's structure and ground state.", "The gap of an oxide of Zn, Cd, In or tetravalent Sn in r²SCAN is often half the real one."], "structure": {"cell": {"a": 4.019, "b": 10.726, "c": 10.5}, "sites": [["Sn", "4c", 0, 0.182, 0.25], ["In", "8f", 0, 0.1379, 0.5668], ["O", "4c", 0, 0.7451, 0.25], ["O", "8f", 0, 0.0503, 0.1158], ["O", "8f", 0, 0.2995, 0.0866]], "relaxed_in": "r²SCAN", "starting_structure": "a guess, made by putting other elements into a known structure and scaling its cell"}, "values": {"gap_slope_with_pressure_meV_per_GPa": 38.8, "gap_slope_with_log_volume_eV": -6.25, "least_direct_gap_slope_with_log_volume_eV": -6.97, "hydrostatic_bulk_modulus_GPa": 161}, "ground_state": {"method": "r²SCAN", "program": "dft", "energy_above_hull_meV_per_atom": 58, "band_gap_eV": 1.99, "band_gap_with_spin_orbit_eV": 1.99, "magnetic_order": "none"}, "notes_on_the_results": {"notes": ["With 2% less and more volume (steps of 0.02 in ln V), and the shape and atoms relaxed, the pressure changes by +3.37 and −3.07 GPa, which is a bulk modulus of 161 GPa. Each 1% of volume changes a by 0.36%, b by 0.32% and c by 0.32%.", "The r²SCAN gap changes by +125 meV when squeezed and by −125 meV when stretched, so dE/d ln V is −6.25 eV and dE/dP is 38.8 meV per GPa.", "The least direct gap changes by +140 meV when squeezed and by −139 meV when stretched, so its dE/d ln V is −6.97 eV and its dE/dP is 43.3 meV per GPa."]}, "run_times": {"this_property": ["r²SCAN relaxation in a fixed cell, 6 runs (16 atoms, 180 k-points): from 9 s (2 steps) to 16 s (4 steps) on 16 vCPUs, summing to 76 s.", "r²SCAN single point with band energies, 3 runs (16 atoms, 48 k-points, bands at 32 k-points): 11 to 13 s each on 4 vCPUs (AMD EPYC), summing to 37 s.", "Together these used 23 vCPU-minutes."]}}